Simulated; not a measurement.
{"formula": "CaAu5Al2", "space_group": "Immm", "property": "orbital make-up of the electronic states", "method": {"name": "r²SCAN, with Löwdin's projections of the states", "program": "our DFT code", "known_error": "In our tests on 61 crystals, our DFT code and VASP agreed within 0.05 eV on a centre and 1 point on a share nine times in ten, but another choice of orbitals often changes a share by 10 to 60% of itself, and typically moves a centre by 0.1 eV, or by 0.3 for an early metal's d and 0.7 for a metal's p."}, "notes": ["Our DFT code projects the states on free atoms' orbitals, made orthogonal by Löwdin's method, and our own script averages over energy, so counts and shares are approximate.", "A shell's centre is the mean energy of the middle 80% of its filled states, over all its element's atoms, and its marks are the means around their 10% and 90% points. Its count includes its share of the bonds, so a formally empty shell has one too.", "Energies are from the Fermi level, and states are counted down to −12 eV, or −17 for Al 3p. A shell may have gaps between its marks, so its centre is a mean and needn't be a level. Weight in a distant band can pull a mark far out, and the centre too.", "Densities of states are of both spins, and are converged to about 5%, except beside narrow peaks and in dips. Those at the Fermi level are averaged over about 0.1 eV, so beside a steep edge they take in its tail.", "The empty d shell of Ca is projected on for the shares, and not for the counts.", "The d shell of Ca is wide enough to take in part of the neighbours' states, so its weight at the Fermi level can be too high.", "These states are calculated without spin–orbit coupling, which would split Au 5d."], "caution": "Some of these results are doubtful; see the notes after them.", "structure": {"cell": {"a": 4.111, "b": 6.901, "c": 11.083}, "sites": [["Ca", "2a", 0, 0, 0], ["Au", "2d", 0.5, 0, 0.5], ["Au", "8l", 0, 0.211, 0.3642], ["Al", "4j", 0.5, 0, 0.2665]], "relaxed_in": "r²SCAN", "starting_structure": "a calculated one from the Alexandria database"}, "values": {"filled_shells": {"Au 5d": {"electrons_per_atom": 9.7, "centre_eV": -4.95, "lower_mark_eV": -6.5, "upper_mark_eV": -3.4}, "Al 3p": {"electrons_per_atom": 2.5, "centre_eV": -3.77, "lower_mark_eV": -7.2, "upper_mark_eV": -0.5}}, "states_at_the_fermi_level_per_eV_per_atom": 0.31, "mean_states_per_eV_per_atom_in_ranges_from_the_fermi_level": {"−1.5 to 0 eV": 0.33, "−0.3 to 0 eV": 0.3, "0 to 0.3 eV": 0.32, "0 to 1.5 eV": 0.34}, "shares_at_the_fermi_level_percent": {"Al 3p": 33, "Au 5d": 15, "Ca 3d": 12, "the rest": 40}, "states_at_the_fermi_level_per_eV_per_atom_of_its_element": {"Ca 3d": 0.31, "Au 5d": 0.075, "Al 3p": 0.4}}, "ground_state": {"method": "r²SCAN", "program": "our DFT code", "energy_above_hull_meV_per_atom": 86, "magnetic_order": "none"}, "notes_on_the_results": {"notes": ["Within 1.5 eV of the Fermi level the density of states, per eV and atom and averaged over about 0.1 eV, is highest (0.41) at +0.55 eV. Within 1.5 eV of the Fermi level it is lowest (0.29) at the upper end of that range.", "The rest of the states lies in shells that aren't named, such as most elements' outer s, or in no orbital, as between the atoms. At the Fermi level it is so large that the named shells are a poor description. Most metals' empty p shells aren't projected on, so their neighbours' counts and shares take in part of that weight."]}, "run_times": {"this_property": ["Our DFT code, r²SCAN single point with density of states, 2 runs (8 atoms, 9×9×9 k-mesh, 17×17×17 k-mesh for the density of states): 31 to 42 s each on 16 vCPUs (AMD EPYC).", "Of these, the runs added for the analysis of the shells (methods run: r²SCAN) used 11 vCPU-minutes.", "Of these, the runs added for the analysis of the Fermi level (methods run: r²SCAN) used 8.3 vCPU-minutes.", "A calculation may also rest on runs that weren't added for it."]}}